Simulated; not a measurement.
{"material": "amorphous As₅Se₅₁S₄₄", "nominal_atomic_percent": {"As": 5.0, "S": 44.0, "Se": 51.0}, "how_its_cells_were_made": "A learned potential (a NEP) cooled 6 melts of about 100 atoms (starting temperature 1200 K) at 0.7 K/ps, under 0.3 GPa, and another, PET-MAD, annealed them. VASP, in r²SCAN+rVV10 without spin, then relaxed each glass's atoms and volume at 0 K. The melts were cooled under a load, which was chosen to bring six trial glasses near their measured densities. So fast a quench leaves more disorder than a real glass has, and the composition may really crystallise or unmix.", "cell": "Number 5 of 6. One cell's values scatter about the glass's.", "atoms_in_the_cell": {"As": 4, "S": 44, "Se": 51}, "structure": {"method": "A learned potential's quench, last relaxed in r²SCAN+rVV10 by our DFT code.", "cubic_cell_side_angstrom": 14.227, "positions_angstrom": {"As": [[1.78, 11.46, 13.76], [11.02, 12.61, 10.65], [2.69, 11.26, 2.94], [4.62, 5.96, 7.65]], "S": [[3.07, 9.16, 2.05], [10.97, 4.6, 9.57], [6.69, 6.4, 11.85], [1.37, 8.08, 2.44], [13.92, 6.55, 12.04], [3.32, 0.39, 8.7], [0.86, 14.01, 3.32], [6.8, 1.57, 0.93], [8.35, 0.07, 7.35], [12.87, 4.21, 6.42], [7.47, 12.63, 12.5], [0.3, 6.9, 8.16], [9.38, 13.65, 1.84], [6.86, 11.29, 13.84], [11.59, 1.75, 11.21], [3.33, 7.48, 6.47], [3.08, 3.22, 3.0], [0.71, 13.56, 10.68], [13.18, 8.43, 8.03], [2.66, 2.74, 10.85], [9.38, 5.79, 4.92], [7.19, 7.81, 0.81], [10.07, 10.01, 8.58], [1.2, 3.73, 9.73], [4.73, 10.09, 8.2], [5.33, 4.06, 5.37], [9.01, 7.08, 0.39], [0.05, 11.38, 1.1], [1.38, 2.79, 14.22], [12.12, 1.65, 2.1], [10.35, 4.04, 4.33], [10.31, 2.71, 9.78], [11.03, 3.23, 6.06], [2.27, 4.92, 2.56], [2.01, 12.95, 9.26], [9.12, 13.47, 3.85], [3.42, 0.13, 5.14], [1.13, 7.16, 13.33], [10.45, 0.11, 7.69], [5.33, 11.5, 9.55], [11.03, 12.78, 6.53], [6.13, 8.59, 8.44], [0.01, 2.7, 6.69], [10.83, 6.99, 5.69]], "Se": [[8.02, 10.45, 3.05], [10.25, 5.92, 11.24], [5.74, 14.08, 12.22], [6.69, 1.85, 12.95], [7.73, 3.49, 8.01], [12.38, 9.58, 12.08], [11.82, 4.67, 0.1], [7.2, 8.25, 3.0], [11.84, 11.76, 12.75], [8.83, 10.41, 6.79], [8.96, 1.56, 1.38], [7.46, 8.51, 6.67], [14.11, 10.3, 8.82], [5.22, 5.04, 10.91], [3.6, 6.36, 9.82], [1.65, 13.64, 12.72], [13.12, 5.12, 1.93], [12.13, 7.76, 4.04], [1.35, 6.59, 6.23], [13.56, 2.92, 2.91], [7.38, 0.0, 9.26], [6.47, 2.29, 9.52], [2.01, 10.44, 5.49], [2.7, 3.86, 12.75], [13.62, 13.4, 1.78], [0.01, 8.34, 0.71], [10.12, 10.26, 2.02], [8.85, 4.86, 1.08], [3.52, 12.43, 0.82], [2.71, 1.63, 1.24], [14.06, 2.19, 8.84], [4.85, 11.41, 4.1], [4.24, 11.03, 11.44], [5.74, 9.72, 12.63], [0.03, 13.65, 5.38], [5.33, 4.35, 0.93], [7.08, 4.88, 2.53], [14.13, 11.29, 5.57], [10.2, 0.26, 11.99], [13.35, 4.47, 12.51], [0.27, 9.72, 11.06], [3.85, 6.03, 1.08], [5.93, 13.01, 2.88], [11.68, 10.04, 3.75], [9.12, 11.12, 10.26], [4.99, 0.86, 3.89], [6.87, 2.61, 6.0], [3.66, 3.9, 6.82], [4.41, 13.66, 7.11], [11.33, 13.61, 4.49], [8.33, 7.06, 10.51]]}}, "density": {"method": "The volume that VASP's r²SCAN+rVV10 gave after the learned potential's quench.", "known_error": "It was about 4% under the measured density in 32 chalcogenide glasses and films.", "g_per_cm3": 3.31}, "thermal_conductivity": {"method": "Calculated by the harmonic theory of Allen and Feldman, in r²SCAN+rVV10 without spin, by our plane-wave PAW DFT code. That relaxed the cell's atoms again at its volume, to 0.003 eV/Å, and found its force constants by perturbation theory, at 300 eV and Γ. They were interpolated to 4×4×4 wavevectors. The long-ranged forces of the Born charges are left out in this cell, where the filled and empty levels at that k-point, which may be a defect's, lie within 0.5 eV, and the levels there are smeared by 0.05 eV. A mode's diffusivity sums its couplings to the others by the heat flux, and we gave that sum's delta function a Gaussian's standard deviation of 0.44 meV, which is four spacings of the lower half of the modes. The modes have Bose–Einstein statistics, and the structure is frozen at every temperature. Anharmonicity, the long free paths of sound waves, any electrons' heat and a film's interfaces are left out.", "known_error": "It usually reads low, and it failed its check on changes. For about 35 chalcogenide glasses and films at room temperature, it gave a median of about 0.75 of the measured value, and 0.6 to 1.15 for eight in ten. Most bulk selenides read about 0.7, as did Ge₂Sb₂Te₅, the best-measured film, while one laboratory's films and two Te-rich glasses mostly read high. It followed the changes among bulk Ge–Ga–Se glasses, but among like tellurides it did worse than assuming none. Other temperatures are unchecked, and many such glasses soften or crystallise below 600 K.", "at_300_k_w_per_m_k": 0.129, "along_x_y_and_z_at_300_k_w_per_m_k": [0.126, 0.14, 0.121], "by_temperature_w_per_m_k": {"100 K": 0.121, "150 K": 0.126, "200 K": 0.128, "250 K": 0.129, "300 K": 0.129, "400 K": 0.13, "500 K": 0.13, "600 K": 0.13}}, "run_times": ["r²SCAN+rVV10 relaxation, perturbation theory and Allen–Feldman sums in our DFT code (99 atoms): 872 s on 16 vCPUs (AMD EPYC)."]}